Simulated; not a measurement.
{"formula": "CsYTe3O8", "space_group": "R-3", "property": "relaxed structure and ground state", "method": {"name": "r²SCAN", "program": "VASP 6.6.1", "in_general": "The crystal is relaxed with density functional theory in VASP, a plane-wave PAW code, using r²SCAN, a meta-GGA functional, with spin. DFT starts from a learned potential's guess (PET-MAD or PET-OMat) where that lies near the starting structure, and from the starting structure too where the guess goes far. A few collinear magnetic orders are tried wherever a moment survives, and the relaxation keeps the starting symmetry unless such an order lowers it. All this is at 0 K, for perfectly ordered crystals, without zero-point energy, spin–orbit coupling, a Hubbard U or long-range dispersion forces. VASP gives the energies, forces and stresses, and our own optimiser moves the atoms and the cell, with the stress corrected for the finite cutoff."}, "structure": {"cell": {"a": 7.336, "c": 29.126}, "sites": [["Cs", "6c", 0, 0, 0.1423], ["Y", "3a", 0, 0, 0], ["Y", "3b", 0, 0, 0.5], ["Te", "18f", 0.0011, 0.4972, 0.9403], ["O", "6c", 0, 0, 0.261], ["O", "6c", 0, 0, 0.3831], ["O", "18f", 0.0059, 0.2485, 0.9513], ["O", "18f", 0.0411, 0.5245, 0.1226]], "relaxed_in": "r²SCAN", "starting_structure": "a measured one from the Crystallography Open Database", "before_relaxation": {"space_group": "R-3", "cell": {"a": 7.377, "c": 28.933}, "sites": [["Cs", "6c", 0, 0, 0.1426], ["Y", "3a", 0, 0, 0], ["Y", "3b", 0, 0, 0.5], ["Te", "18f", 0.0017, 0.4951, 0.94], ["O", "6c", 0, 0, 0.2593], ["O", "6c", 0, 0, 0.3819], ["O", "18f", 0.0063, 0.2477, 0.9513], ["O", "18f", 0.0424, 0.5274, 0.1228]]}}, "values": {"volume_Å3_per_atom": 17.4, "density_g_per_cm3": 5.38, "formation_energy_eV_per_atom": -1.84, "cohesive_energy_eV_per_atom": 4.46, "band_gap_eV": 3.83, "least_direct_gap_eV": 3.88, "magnetic_order": "none"}, "measured": ["Measured at 298 K: a = 7.377 Å and c = 28.933 Å (Kim et al., Inorganic Chemistry, 2014; COD 4341956). The relaxed volume is 0.5% smaller. In the measured cell, the relaxed fractional coordinates put every atom within 0.05 Å of its measured place."], "notes_on_the_results": {"notes": ["Relaxed CsYTe₃O₈: space group R-3, 26 atoms in the primitive cell, 17.40 Å³ per atom, 5.38 g/cm³", "Neighbours: Cs has 13 O at 3.10 to 3.75 Å. Y1 has 6 O at 2.29 Å [YO₆ octahedron, angles 86 to 94°]. Y2 has 6 O at 2.26 Å [YO₆ octahedron]. Te has 4 O (1 at 1.85, 1 at 1.87 and 2 at 2.14 Å, the nearest two 100° apart). O1 has 3 Te at 2.14 Å and 1 Cs at 3.46 Å. O2 has 3 Te at 2.14 Å. O3 has 1 Te at 1.87 Å, 1 Y at 2.29 Å and 1 Cs at 3.27 Å. O4 has 1 Te at 1.85 Å, 1 Y at 2.26 Å and 3 Cs (1 at 3.10, 1 at 3.69 and 1 at 3.75 Å).", "Formation energy: −1.840 eV per atom, from bcc Cs (space group Im-3m), hcp Y (space group P6_3/mmc, ferromagnetic in r²SCAN, unlike the real metal; the moments lower it by about 40 meV per atom), trigonal Te (space group P3_121) and O₂ molecules.", "Magnetism: no moments survive from a start with parallel spins.", "Band gap (r²SCAN): 3.83 eV, indirect, from a point near k = (0, 0.38, 0.56) to a point near k = (0.65, −0.3, 0.49). The least direct gap is 3.88 eV, at a point near k = (0.48, −0.19, 0.17). Here k is in the reciprocal axes of the conventional cell."]}, "run_times": {"this_calculation": ["VASP, r²SCAN single point (26 atoms, 16 k-points, spin-polarised, light settings): 9.2 min on 4 vCPUs (AMD EPYC).", "VASP, r²SCAN single point (26 atoms, 49 k-points): 4.0 min on 16 vCPUs (AMD EPYC).", "The learned potential PET-OMat, finite-difference Hessian to precondition DFT's relaxation (26 atoms): 10 s on 4 vCPUs (Intel Xeon).", "VASP, r²SCAN relaxation (26 atoms, 16 k-points, 4 steps): 8.1 min on 16 vCPUs (AMD EPYC).", "VASP, r²SCAN single point with band energies (26 atoms, 25 k-points, bands at 127 k-points): 22 min on 16 vCPUs (AMD EPYC).", "Together these used 9.7 vCPU-hours."]}}